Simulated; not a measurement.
{"formula": "Ca2FeO4", "space_group": "I4/mmm", "property": "magnetic ground state among collinear orders", "method": {"name": "r²SCAN+U (U = 2.5 eV on Fe)", "program": "dft", "known_error": "On oxides and halides with a U in our tests, it told rightly whether a magnet has a net moment or is an antiferromagnet in 158 of 184, missed measured ordered moments by 0.3 μB on average, and gave an order to 10 of 11 that really have none. Its competing phases and elements may have used any of our builds. Put on one zero, their energies agreed within 0.13 meV per atom in nine of ten, but about one magnetic run in fifty ended in another state."}, "notes": ["The moments are spins alone, and a site's is that within a sphere whose radius is about 0.4 of its atom's shortest bond.", "A label such as O1 counts that element's sites, in the structure's order.", "The polarisation is averaged over about 0.1 eV."], "caution": "Some of these results are doubtful; see the notes after them.", "values": {"magnetic_order": "ferromagnetic", "kind_of_order_is_decided_in_this_method": true, "net_moment_μB_per_formula_unit": 4.0, "magnetisation_T": 0.56, "site_moments_μB": {"Fe": 3.41, "O1": 0.08}, "spin_polarisation_at_fermi_level_percent": 100, "whole_band_gap_of_the_insulating_spin_eV": 1.33, "list_of_orders": [{"order": "spins opposed in none of the Fe–Fe pairs at 3.76 Å and all at 6.45 Å", "energy_meV_per_magnetic_atom": -0.3}, {"order": "parallel spins", "energy_meV_per_magnetic_atom": 0}, {"order": "spins opposed in none of the Fe–Fe pairs at 3.76 Å and half at 6.45 Å", "energy_meV_per_magnetic_atom": 0.6}, {"order": "spins opposed in 1/4 of the Fe–Fe pairs at 3.76 Å and 3/4 at 6.45 Å", "energy_meV_per_magnetic_atom": 17.0}, {"order": "spins opposed in all of the Fe–Fe pairs at 3.76 Å and half at 6.45 Å", "energy_meV_per_magnetic_atom": 276}]}, "structure": {"cell": {"a": 3.759, "c": 11.759}, "sites": [["Ca", "4e", 0, 0, 0.3563], ["Fe", "2a", 0, 0, 0], ["O", "4c", 0, 0.5, 0], ["O", "4e", 0, 0, 0.1643]], "relaxed_in": "r²SCAN+U (U = 2.5 eV on Fe)", "starting_structure": "a calculated one from the Alexandria database"}, "ground_state": {"method": "r²SCAN+U", "program": "dft", "energy_above_hull_meV_per_atom": 6}, "notes_on_the_results": {"notes": ["By their coarse meshes of k-points, the list's energies can be several meV off.", "Another structure of this formula, one built by analogy in space group Pbca, lies 5 meV per atom below the crystal.", "The pairs that O bridges at over 140° are Fe–O–Fe at 3.76 Å (180°).", "This is the lowest state found from seven collinear starts. The list's distances and energies, per Fe, are from rougher runs with fewer k-points, on the structure relaxed from parallel spins. With the full k-points, and relaxed only where that promised a gain, the best other state lies 4.4 meV per Fe higher. The list leaves out further states, from +137 up.", "The Fe ions lie on a symmetry axis and, by a rough count from the net moment, may have their d level partly filled, and no run started from a Jahn–Teller distortion that alternates from ion to ion. So r²SCAN+U could have missed a gap that needs such a distortion, or an order of the orbitals or charges.", "The electrons with a U may settle in several states, and this is the lowest that a search found in this cell.", "It is a half-metal, with its gap in the minority spin.", "The crystal comes out as a metal with its U, which suits insulators: a U favours moments, and an order of charges or orbitals that would open a gap can be missed."]}}